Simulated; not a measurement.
{"material": "amorphous Ge₁₉Te₇₂S₉", "nominal_atomic_percent": {"Ge": 19.0, "S": 9.0, "Te": 72.0}, "how_its_cells_were_made": "A learned potential (a NEP) cooled 6 melts of about 100 atoms (starting temperature 1200 K) at 0.7 K/ps, under 0.3 GPa, and another, PET-MAD, annealed them. VASP, in r²SCAN+rVV10 without spin, then relaxed each glass's atoms and volume at 0 K. The melts were cooled under a load, which was chosen to bring six trial glasses near their measured densities. So fast a quench leaves more disorder than a real glass has, and the composition may really crystallise or unmix.", "cell": "Number 5 of 6. One cell's values scatter about the glass's.", "atoms_in_the_cell": {"Ge": 19, "S": 9, "Te": 72}, "structure": {"method": "A learned potential's quench, last relaxed in r²SCAN+rVV10 by our DFT code.", "cubic_cell_side_angstrom": 15.151, "positions_angstrom": {"Ge": [[14.48, 10.75, 8.46], [2.42, 4.58, 5.93], [14.22, 14.76, 13.2], [8.84, 11.72, 3.5], [6.79, 14.67, 8.97], [9.97, 13.67, 6.47], [8.12, 2.38, 14.5], [14.88, 14.54, 9.33], [12.03, 8.39, 0.57], [9.1, 10.8, 1.2], [6.88, 3.17, 6.15], [2.8, 3.83, 9.35], [13.96, 10.76, 11.89], [0.57, 15.06, 1.29], [5.95, 12.5, 1.08], [2.3, 6.91, 11.06], [14.95, 7.79, 13.31], [11.84, 1.99, 11.37], [1.98, 1.2, 7.15]], "S": [[2.34, 2.42, 5.27], [0.42, 11.2, 10.42], [14.95, 13.56, 14.94], [0.18, 7.65, 11.12], [14.91, 10.02, 13.79], [14.99, 1.11, 7.68], [7.97, 12.36, 0.05], [3.15, 1.67, 9.02], [1.32, 4.63, 7.88]], "Te": [[1.26, 6.44, 14.85], [8.74, 7.56, 11.25], [2.92, 10.15, 4.81], [0.7, 11.38, 2.59], [6.63, 10.39, 12.12], [11.51, 10.92, 0.21], [6.24, 11.89, 3.58], [5.06, 5.39, 5.92], [9.1, 4.44, 5.46], [9.35, 2.55, 10.62], [9.43, 10.4, 5.65], [2.97, 7.92, 3.19], [13.72, 4.79, 0.37], [12.02, 9.32, 10.84], [15.1, 8.42, 7.56], [3.94, 8.3, 12.54], [5.05, 5.19, 9.0], [7.95, 8.59, 0.58], [8.5, 12.57, 9.15], [12.55, 1.57, 13.97], [7.72, 8.27, 4.98], [13.95, 13.84, 5.6], [10.28, 13.88, 3.73], [5.34, 5.75, 3.04], [14.8, 3.44, 2.62], [5.52, 15.04, 0.62], [5.76, 3.27, 0.0], [12.13, 15.06, 9.73], [6.71, 1.2, 4.44], [10.51, 1.09, 7.28], [1.03, 6.3, 4.44], [10.0, 7.11, 1.68], [7.24, 14.17, 6.34], [12.55, 13.01, 12.17], [11.96, 11.21, 8.72], [4.22, 13.47, 8.94], [9.06, 0.9, 1.3], [5.11, 9.89, 6.67], [6.67, 2.67, 8.67], [3.58, 10.56, 8.88], [12.4, 7.11, 13.42], [10.66, 2.24, 4.76], [2.03, 4.37, 11.75], [8.73, 12.16, 11.84], [10.44, 14.73, 14.5], [7.2, 5.25, 11.97], [4.14, 10.91, 0.09], [13.38, 5.19, 6.14], [7.56, 0.75, 12.47], [10.93, 4.25, 8.78], [7.2, 3.74, 2.47], [3.5, 14.32, 6.42], [14.2, 8.35, 2.12], [8.4, 7.06, 7.33], [11.63, 6.51, 4.42], [13.27, 12.32, 3.33], [11.23, 3.65, 1.22], [1.93, 1.85, 0.27], [4.45, 12.06, 12.77], [9.73, 4.4, 14.11], [0.75, 0.7, 11.6], [3.16, 7.53, 8.65], [5.4, 2.41, 12.0], [0.68, 12.31, 6.86], [13.6, 0.96, 2.41], [2.15, 13.73, 2.88], [7.08, 8.66, 9.34], [12.54, 9.17, 4.18], [12.94, 6.85, 8.33], [3.36, 15.03, 14.05], [13.13, 4.07, 10.46], [5.23, 6.2, 13.79]]}}, "density": {"method": "The volume that VASP's r²SCAN+rVV10 gave after the learned potential's quench.", "known_error": "It was about 4% under the measured density in 32 chalcogenide glasses and films.", "g_per_cm3": 5.18}, "thermal_conductivity": {"method": "Calculated by the harmonic theory of Allen and Feldman, in r²SCAN+rVV10 without spin, by our plane-wave PAW DFT code. That relaxed the cell's atoms again at its volume, to 0.003 eV/Å, and found its force constants by perturbation theory, at 300 eV and Γ. They were interpolated to 4×4×4 wavevectors. The long-ranged forces of the Born charges are left out in this cell, where the filled and empty levels at that k-point, which may be a defect's, lie within 0.5 eV, and the levels there are smeared by 0.05 eV. A mode's diffusivity sums its couplings to the others by the heat flux, and we gave that sum's delta function a Gaussian's standard deviation of 0.29 meV, which is four spacings of the lower half of the modes. The modes have Bose–Einstein statistics, and the structure is frozen at every temperature. Anharmonicity, the long free paths of sound waves, any electrons' heat and a film's interfaces are left out.", "known_error": "It usually reads low, and it failed its check on changes. For about 35 chalcogenide glasses and films at room temperature, it gave a median of about 0.75 of the measured value, and 0.6 to 1.15 for eight in ten. Most bulk selenides read about 0.7, as did Ge₂Sb₂Te₅, the best-measured film, while one laboratory's films and two Te-rich glasses mostly read high. It followed the changes among bulk Ge–Ga–Se glasses, but among like tellurides it did worse than assuming none. Other temperatures are unchecked, and many such glasses soften or crystallise below 600 K.", "at_300_k_w_per_m_k": 0.125, "along_x_y_and_z_at_300_k_w_per_m_k": [0.114, 0.138, 0.123], "by_temperature_w_per_m_k": {"100 K": 0.119, "150 K": 0.123, "200 K": 0.124, "250 K": 0.125, "300 K": 0.125, "400 K": 0.126, "500 K": 0.126, "600 K": 0.126}}, "run_times": ["r²SCAN+rVV10 relaxation, perturbation theory and Allen–Feldman sums in our DFT code (100 atoms): 3,259 s on 16 vCPUs (AMD EPYC)."]}